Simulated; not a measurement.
{"formula": "Ti6NiP2", "space_group": "P-62m", "property": "Bader charges", "method": {"name": "r²SCAN, with Bader's analysis of the density", "program": "our DFT code", "known_error": "In our tests on over 100 crystals, our DFT code's and VASP's mean charges of an element differed by 0.01 e in the median, and by about 0.3 e at most, in perchlorates, where our DFT code's match a calculation with all the electrons."}, "notes": ["A Bader charge is not an oxidation state: in a salt it's usually smaller, and in an alloy it also counts how the atoms share the space.", "Our own script averages the atoms' charges, and gives any maximum of the density on a bond between two like atoms of a non-metal or metalloid to those atoms.", "Electrons between the atoms, as in an electride, count as an atom's unless the density has a maximum there."], "structure": {"cell": {"a": 6.788, "c": 3.322}, "sites": [["Ti", "3f", 0.4145, 0, 0], ["Ti", "3g", 0.7451, 0, 0.5], ["Ni", "1a", 0, 0, 0], ["P", "2d", "1/3", "2/3", 0.5]], "relaxed_in": "r²SCAN", "starting_structure": "a calculated one from the Open Quantum Materials Database"}, "values": {"mean_charges_e": {"Ti": 1.06, "Ni": -2.27, "P": -2.05}, "mean_basin_volumes_Å3": {"Ti": 11.5, "Ni": 19.9, "P": 21.7}}, "ground_state": {"method": "r²SCAN", "program": "our DFT code", "energy_above_hull_meV_per_atom": 24, "magnetic_order": "none"}, "run_times": {"this_property": ["Our DFT code, r²SCAN single point with Bader charges (9 atoms, 960 k-points): 40 s on 4 vCPUs (AMD EPYC)."]}}